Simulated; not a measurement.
{"formula": "CsRbCu2ZrSe4", "space_group": "P2", "property": "band gap", "method": {"name": "HSE06, without phonons or spin–orbit coupling, but for the values that name the coupling", "program": "dft", "known_error": "In our tests on nine compounds of Cu with an early transition metal, HSE06 was usually too wide, by 0.3 eV on average, and in two such oxides of Ag it was within 0.25."}, "notes": ["Coordinates of k are in the reciprocal axes of the conventional cell."], "structure": {"cell": {"a": 5.895, "b": 5.897, "c": 7.626, "beta": 112.33}, "sites": [["Cs", "1a", 0, 0, 0], ["Rb", "1c", 0.5, 0.4851, 0], ["Cu", "1b", 0, 0.7427, 0.5], ["Cu", "1d", 0.5, 0.2419, 0.5], ["Zr", "1d", 0.5, 0.7412, 0.5], ["Se", "2e", 0.1492, 0.4881, 0.3048], ["Se", "2e", 0.3427, 0.995, 0.6958]], "relaxed_in": "r²SCAN+rVV10", "starting_structure": "a calculated one from the Open Quantum Materials Database"}, "values": {"band_gap_eV": 2.64, "gap_type": "indirect", "valence_top_at": "zone-boundary point k = (0, 0.5, 0)", "conduction_bottom_at": "zone-boundary point k = (0, 0, 0.5)", "least_direct_gap_eV": 3.0, "least_direct_gap_at": "zone-boundary point k = (0, 0.5, 0)", "band_gap_with_spin_orbit_eV": 2.63}, "ground_state": {"method": "r²SCAN+rVV10", "program": "dft", "energy_above_hull_meV_per_atom": 21, "band_gap_eV": 2.02, "magnetic_order": "none"}, "notes_on_the_results": {"notes": ["The gap with spin–orbit coupling is HSE06's, less the 0.01 eV that the coupling takes from the gap in r²SCAN on this structure."]}, "run_times": {"this_property": ["HSE06 single point with band energies (9 atoms, 36 k-points, bands at 6 k-points): 34 s on 16 vCPUs (Intel Xeon).", "r²SCAN single point, 2 runs (9 atoms): 21 s (36 k-points) and 44 s (160 k-points) on 4 vCPUs (Intel Xeon).", "r²SCAN single point with band energies (9 atoms, 36 k-points, bands at 107 k-points): 15 s on 16 vCPUs (Intel Xeon).", "r²SCAN single point with band energies (9 atoms, 36 k-points, bands at 19 k-points): 27 s on 4 vCPUs (Intel Xeon).", "r²SCAN+SOC single point with band energies (9 atoms, 36 k-points, with a search for the band edges over many further k-points): 84 s on 16 vCPUs (Intel Xeon).", "Together these used 42 vCPU-minutes.", "Of these, the runs added for a study of the band edges with spin–orbit coupling (methods run: r²SCAN, r²SCAN+SOC) used 33 vCPU-minutes.", "A calculation may also rest on runs that weren't added for it."]}}